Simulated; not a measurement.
{"fragment": "Ni(iPr-amd)2", "formula": "NiC16H34N4", "covered_by": "iPr-amd*, 1 in the cell, or 0.6 a nm²", "abbreviations": {"iPr-amd": "N,N'-diisopropylacetamidinate, C8H17N2"}, "face": "NiAl(110)", "about": "Part of a network of reactions for the thermal atomic layer deposition of NiAl on itself. The slab was cut from the crystal at rev-vdW-DF2's lattice (a = 2.881 Å), and is 6.2 Å thick, with its lowest 50% of atoms held and Al and Ni outermost. In rev-vdW-DF2 it had the lowest surface energy of 8 endings of 5 low-index faces that aren't polar, each in its smallest cell, at chemical potentials midway between those of the film's equilibria with its two neighbouring solids. In rev-vdW-DF2's tests of this slab with Cl, CO and an adatom, a finer k-mesh than the energies' moved an energy of adsorption by up to 0.02 eV (1.2%), a wider cell (where the site was the same) by 0.01 eV (1.1%), and more held layers by 0.04 eV (2.9%), where the percentages are of those energies' mean size.", "method": "Plane-wave PAW DFT in our DFT code. rev-vdW-DF2 made the structures and vibrations, from starts that learned potentials proposed, and r²SCAN+rVV10, optB88-vdW and RPBE are single points on those structures. optB88-vdW is close kin to rev-vdW-DF2, so their agreement shows little. RPBE has no dispersion, so it binds large fragments too weakly, to the slab and to each other. A star marks what is adsorbed. Energies are electronic, with no zero-point energy unless they say so. PET-MAD ran with D3 dispersion. The slab is Al56Ni56, with its lowest 56 atoms held, in a cell of 1.64 nm² by 30 Å, with a dipole correction. Its k-mesh is 2×2 shifted for structures and 3×3 for energies, which are extrapolated from a Gaussian smearing of 0.2 eV. Each energy had a search for lower electronic states. rev-vdW-DF2's also tested for a magnet, and the other methods have spin only where it found one. In a bond or a structure the slab's atoms are marked (s) and the layer's (l), and z is from the slab's highest atom under the layer alone. Atoms count as bonded within 1.22 times the sum of their covalent radii plus 0.1 Å, and hollows of different stacking aren't told apart. Wavenumbers are with the slab held still, so by the reduced mass the stretch of a bond to one of its atoms is too low, by up to about half where that atom is much the lighter. The layer is held still too, so the stretch of a heavy atom's bond to one of its light atoms can be several times too low. The layer's copies are spectators, and whatever the equation names is added to them. Every structure has that same count, which stay whole on the slab but are arranged anew, and its energy is taken against the layer alone, as its own search arranged it, which needn't be the lowest way. What is added can squeeze the spectators into the rest of a small cell, which can cost more than on a wide face at this coverage. Only a metal atom that is added, bare or in a complex, may bond to spectators, and not if one of its ligands is their like. Any other bond to one counts as another species, and so as another step. Whether such a layer would form, or last at a process's temperature, isn't tested here.", "the_layer_alone_in_rev-vdW-DF2": {"copies_by_their_bonds": {"N to 1 Al (×2)": 1}}, "known_errors": ["Against 9 binding energies of H, O and small molecules on Ru, Rh and Ir, derived from measurements, the mean absolute error was 0.33 eV (29% of the mean size) in rev-vdW-DF2, 0.49 (43%) in r²SCAN+rVV10, 0.33 (29%) in optB88-vdW and 0.29 (25%) in RPBE. In rev-vdW-DF2, all of them were too strong. RPBE's error is mostly that of NH₃ and two alkanes, which it binds too weakly or not at all. In rev-vdW-DF2, 7 differences between them of over 0.2 eV (0.61 on average) were 25% off, and 100% had the right sign. So rev-vdW-DF2 missed our pass mark (0.2 eV and 25%, with differences under 50% off and 85% right in sign). Trends between faces are barely tested. No measured case had a halogen, a precursor or a large ligand, or was on Mo or a compound.", "In all 26 whole reactions that were checked against tabulated enthalpies (of metal halides, carbonyls and RuO₄), all four methods put the way from the gaseous precursor to the film too far uphill, by a mean 1.6 to 1.9 eV a molecule (47% to 57% of the mean size). Their spread doesn't show this error, and how it's shared among the steps is unknown.", "That check is of clean faces. Among spectators only two values were checked, water's binding among O on Ru and CO's barrier to burning among O on Rh (with 0.44 of a layer, against the measured 0.5), and the mean absolute error was 0.18 eV (20% of the mean size) in rev-vdW-DF2, 0.33 (37%) in r²SCAN+rVV10, 0.18 (21%) in optB88-vdW and 0.27 (30%) in RPBE. These are too few for a pass.", "A lower arrangement may exist. A fragment that is no step's reactant has seldom had such a start.", "Of 161 random states and tops on covered faces, a search twice as long from another seed found one lower by over 0.1 eV for 29 (18%), by 1.12 eV at most, and only a higher one for 25. It found one for 1 of the 2 that had none.", "In 14 random cases with no spin in the narrower cells, VASP's r²SCAN+rVV10 gave the saddles' heights over their two ends within 0.008 eV of this program's on average (1.0% of their mean size), and 0.04 eV at worst."], "search": "The learned potential PET-MAD relaxed 56 starts, and then 32 changes to the lowest. The starts brought the free molecule down onto the layer or into a hole in it, or took its poses from the clean face, so a lower form may lie behind a barrier. One more had DFT's state on the clean face, held while the spectators settled. Another learned potential relaxed the lowest again. DFT relaxed 6 of the proposed structures. The given state is from one that was taken from the path of a step.", "reaction": "Ni(iPr-amd)2(g) → Ni(iPr-amd)2*", "its_energy_eV": {"covered": {"rev-vdW-DF2": -1.64, "r²SCAN+rVV10": -1.99, "optB88-vdW": -2.1, "RPBE": 2.02, "range": "4.12 eV, 213% of their mean size (0.46 eV without RPBE)", "signs": "differ, but only by RPBE's"}, "clean": {"rev-vdW-DF2": -2.07, "r²SCAN+rVV10": -2.23, "optB88-vdW": -2.36, "RPBE": 1.0}}, "rise_from_the_clean_face_eV": {"rev-vdW-DF2": 0.43, "r²SCAN+rVV10": 0.24, "optB88-vdW": 0.27, "RPBE": 1.03, "range": "0.79 eV, 160% of their mean size (0.19 eV without RPBE)", "signs": "agree"}, "in_rev-vdW-DF2": {"bonded": "Ni to 2 Al and 1 Ni; N to 1 Al (×2)", "bonded_on_the_clean_face": "Ni to 2 Al and 2 Ni; N to 1 Al (×2)", "bonds_to_the_slab_Å": {"Ni1–Ni(s)": [2.32], "Ni1–Al(s)": [2.61, 2.73], "N7–Al(s)": [2.02], "N34–Al(s)": [1.97]}, "own_bonds_Å": {"C2–C6": 1.5, "Ni1–N7": 2.12, "C6–N7": 1.4, "N7–C8": 1.5, "C8–C10": 1.52, "C8–C14": 1.53, "Ni1–N18": 2.2, "C6–N18": 1.3, "N18–C19": 1.48, "C19–C21": 1.53, "C19–C25": 1.54, "C29–C33": 1.52, "C33–N34": 1.36, "N34–C35": 1.49, "C35–C37": 1.53, "C35–C41": 1.54, "Ni1–N45": 2.01, "C33–N45": 1.33, "N45–C46": 1.49, "C46–C48": 1.53, "C46–C52": 1.53}, "bader_charge_e": -1.21, "bader_charges_e": {"Ni1": 0.32, "C2": -0.01, "C6": 0.98, "N7": -1.26, "C8": 0.31, "C10": 0.01, "C14": 0.02, "N18": -1.12, "C19": 0.33, "C21": 0.01, "C25": 0.02, "C29": 0.02, "C33": 1.0, "N34": -1.32, "C35": 0.31, "C37": 0.02, "C41": 0.01, "N45": -1.11, "C46": 0.33, "C48": 0.01, "C52": 0.02}, "work_function_eV": {"the_layer_alone": 3.99, "with_it": 3.37}, "moment_of_the_cell_μB": 0.91, "to_the_nearest_spectators_Å": ["H9–H(l) 2.04"], "structure_Å": "Ni1 0.00 0.00 1.71; C2 1.32 -3.59 3.02; H3 0.57 -4.32 2.72; H4 2.21 -3.75 2.38; H5 1.62 -3.78 4.06; C6 0.82 -2.19 2.78; N7 -0.45 -2.00 2.22; C8 -1.55 -2.60 3.05; H9 -1.75 -3.62 2.66; C10 -2.81 -1.76 2.92; H11 -3.07 -1.56 1.87; H12 -3.67 -2.28 3.38; H13 -2.66 -0.79 3.42; C14 -1.22 -2.70 4.55; H15 -0.45 -3.44 4.78; H16 -2.13 -2.98 5.09; H17 -0.90 -1.72 4.93; N18 1.49 -1.09 2.91; C19 2.89 -1.09 3.37; H20 3.45 -1.81 2.73; C21 3.51 0.30 3.18; H22 4.61 0.24 3.21; H23 3.19 0.99 3.97; H24 3.22 0.73 2.21; C25 3.03 -1.49 4.85; H26 2.45 -0.79 5.47; H27 2.68 -2.50 5.06; H28 4.08 -1.42 5.15; C29 -2.41 2.55 4.40; H30 -3.30 2.13 4.87; H31 -2.61 3.61 4.17; H32 -1.60 2.51 5.13; C33 -2.07 1.78 3.13; N34 -3.08 1.52 2.26; C35 -4.50 1.76 2.61; H36 -5.01 1.66 1.62; C37 -5.13 0.66 3.46; H38 -6.20 0.89 3.63; H39 -4.65 0.54 4.45; H40 -5.08 -0.31 2.94; C41 -4.92 3.17 3.06; H42 -4.30 3.94 2.58; H43 -4.90 3.32 4.15; H44 -5.96 3.33 2.73; N45 -0.82 1.40 2.89; C46 0.33 1.96 3.65; H47 1.20 1.65 3.04; C48 0.42 3.49 3.68; H49 1.45 3.79 3.94; H50 -0.25 3.97 4.40; H51 0.20 3.91 2.68; C52 0.55 1.32 5.03; H53 1.56 1.58 5.39; H54 0.49 0.23 4.94; H55 -0.16 1.66 5.80; Al(s) -0.56 -2.21 0.21; Al(s) 1.72 -0.62 -0.16; Ni(s) -0.74 0.28 -0.48; Al(s) -2.89 1.11 0.35; H(l) -3.34 -4.71 3.32"}, "run_times": ["a search for a fragment's layers with the learned potential PET-MAD (274 atoms): 4,321 s on 16 vCPUs (AMD EPYC).", "anneals by molecular dynamics, and relaxations with a learned potential, and not DFT (139 atoms): 133 s on one shared H100.", "relaxations with a learned potential, and not DFT, 2 runs (139 to 194 atoms): 2 to 4 s each on one shared H100.", "rev-vdW-DF2 relaxation of a slab in our DFT code, 12 runs (139 to 194 atoms): 253 to 2,213 s each on 16 vCPUs (AMD EPYC, Intel Xeon).", "rev-vdW-DF2 single point on a slab in our DFT code, with a search for lower electronic states, 2 runs (139 atoms): 57 to 531 s each on 16 vCPUs (AMD EPYC).", "a search for a fragment's poses with the learned potential PET-MAD (167 atoms): 935 s on 16 vCPUs (AMD EPYC).", "a search for a fragment's poses among spectators with the learned potential PET-MAD (194 atoms): 1,810 s on 16 vCPUs (Intel Xeon).", "a search for spectators' places around a held fragment with the learned potential PET-MAD (194 atoms): 422 s on 16 vCPUs (Intel Xeon).", "a run of our DFT code that needed more memory (139 atoms): 1,883 s on 16 vCPUs (Intel Xeon).", "rev-vdW-DF2 single point on a slab in our DFT code, with a search for lower electronic states, 2 runs (139 to 194 atoms): 358 to 1,587 s each on 32 vCPUs (AMD EPYC, Intel Xeon).", "r²SCAN+rVV10 single point on a slab in our DFT code, with a search for lower electronic states (139 atoms): 418 s on 16 vCPUs (AMD EPYC).", "optB88-vdW single point on a slab in our DFT code, with a search for lower electronic states (139 atoms): 153 s on 16 vCPUs (AMD EPYC).", "RPBE single point on a slab in our DFT code, with a search for lower electronic states (139 atoms): 240 s on 16 vCPUs (Intel Xeon).", "rev-vdW-DF2 force constants of an adsorbate by finite differences in our DFT code, 10 runs (194 atoms): 1,767 to 3,904 s each on 16 vCPUs (AMD EPYC, Intel Xeon).", "r²SCAN+rVV10 single point on a slab in our DFT code, with a search for lower electronic states (194 atoms): 665 s on 32 vCPUs (Intel Xeon).", "optB88-vdW single point on a slab in our DFT code, with a search for lower electronic states (194 atoms): 250 s on 32 vCPUs (AMD EPYC).", "RPBE single point on a slab in our DFT code, with a search for lower electronic states (194 atoms): 241 s on 32 vCPUs (AMD EPYC)."]}